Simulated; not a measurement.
{"series": "the step X–H + HCl → X–Cl + H₂ (X is the site's own atom), at the dangling bonds in a stack of SiO₂ on the polar faces of 4H-SiC", "what_changes": "the site", "about": "These values are gathered from the members' own records, and the series may have further members that aren't given here. A pair of members is compared in the methods that have both. The methods disagree on it if two put it in opposite orders, each by more than any stated margin, and it's otherwise too close to tell if one is within that margin. Signs are counted likewise. A percentage is null where the mean size is within the margin. Agreement between methods doesn't show that they're right.", "quantities": [{"quantity": "the barrier from the start, in eV", "methods_and_checks": ["Plane-wave PAW DFT, with waves that fade out about a cutoff of 510 eV and end at 561, the one k-point (¼, ¼, ¼) and 0.01 eV of Gaussian smearing. A learned potential proposed each route, and r²SCAN and HSE06 each relaxed its ends and its elastic band, unless a member's note says otherwise. The other hybrids are single points on HSE06's path, and the other functionals on r²SCAN's. Each member has its own lowest route, so the partner atoms can differ, as well as what the series changes. A route has a start and an end. Each is this route's own local minimum, with the reactants or the products side by side, and their lowest form can lie well under it. A site alone was relaxed once from the clean stack's structure, with no search for lower forms. Against 10 measured activation energies of H₂'s reaction with dangling bonds and of the H's loss, with zero-point terms, HSE06 was 0.35 eV off on average (16% of their size). That missed our marks, but beat predicting no change between like cases. The others' mean misses were: HISS 0.36 eV (17%), r²SCAN 0.39 eV (18%). At the Si and Ge of a channel, its barriers counted from H₂ in the gas were on average 0.33 eV too low (21%), and its energies to free an H atom 0.48 eV too high (18%). Some of the measured barriers count from H₂ dissolved in the oxide, which could move that first error by 0.1 eV (6%) either way. Those are all in Si, SiGe, SiC or SiO₂, and no other material's, passivant's or step's energy was checked."], "members": [{"member": "a dangling bond on C, backed by three Si, at H185, 0.8 Å into the 4H-SiC from interface 2, the C face, (000-1), of 4H-SiC under SiO₂", "HSE06": 6.47, "HISS": 6.77, "r²SCAN": 6.22, "r²SCAN+rVV10": 6.13, "RPBE": 6.28}, {"member": "a dangling bond on C, backed by three Si, at H187, 0.8 Å into the 4H-SiC from interface 2, the C face, (000-1), of 4H-SiC under SiO₂", "note": "In r²SCAN the program warned that an end may lie above its minimum, which would make the barrier from it too low. In r²SCAN another route's start, with the reactants placed otherwise, lies 0.07 eV under this one's, so the barrier from there is that much higher. In r²SCAN another route's end, with the products placed otherwise, lies 1.10 eV under this one's, so the barrier from there is that much higher.", "HSE06": 6.02, "HISS": 6.39, "r²SCAN": 5.87, "r²SCAN+rVV10": 5.82, "RPBE": 5.72}, {"member": "a dangling bond on Si, backed by three C, at H183, 0.8 Å into the 4H-SiC from interface 1, the Si face, (0001), of 4H-SiC under SiO₂", "HSE06": 1.55, "HISS": 1.71, "r²SCAN": 1.43, "r²SCAN+rVV10": 1.39, "RPBE": 1.29}, {"member": "a dangling bond on Si, backed by three O, at H189, 4.6 Å into the amorphous SiO₂ from interface 1, the Si face, (0001), of 4H-SiC under SiO₂", "note": "In HSE06 the program warned that an end may lie above its minimum, which would make the barrier from it too low. In r²SCAN another route's end, with the products placed otherwise, lies 0.08 eV under this one's, so the barrier from there is that much higher.", "HSE06": 1.62, "HISS": 1.82, "r²SCAN": 1.53, "r²SCAN+rVV10": 1.53, "RPBE": 1.35}], "agreement": {"margin": 0.05, "all methods": {"on_each_member's_sign": {"agree": 4, "disagree": 0}, "on_each_pair's_order": {"agree": 6, "disagree": 0}}, "HISS against HSE06": {"on_each_member's_sign": {"agree": 4, "disagree": 0}, "on_each_pair's_order": {"agree": 6, "disagree": 0}, "mean_difference": 0.257, "mean_absolute_difference_as_percent_of_the_mean_size": 6.6, "mean_absolute_difference_in_changes_between_members_as_percent_of_their_mean_size": 3.8}, "r²SCAN against HSE06": {"on_each_member's_sign": {"agree": 4, "disagree": 0}, "on_each_pair's_order": {"agree": 6, "disagree": 0}, "mean_difference": -0.152, "mean_absolute_difference_as_percent_of_the_mean_size": 3.9, "mean_absolute_difference_in_changes_between_members_as_percent_of_their_mean_size": 2.7}, "r²SCAN+rVV10 against HSE06": {"on_each_member's_sign": {"agree": 4, "disagree": 0}, "on_each_pair's_order": {"agree": 6, "disagree": 0}, "mean_difference": -0.197, "mean_absolute_difference_as_percent_of_the_mean_size": 5.0, "mean_absolute_difference_in_changes_between_members_as_percent_of_their_mean_size": 4.1}, "RPBE against HSE06": {"on_each_member's_sign": {"agree": 4, "disagree": 0}, "on_each_pair's_order": {"agree": 6, "disagree": 0}, "mean_difference": -0.255, "mean_absolute_difference_as_percent_of_the_mean_size": 6.5, "mean_absolute_difference_in_changes_between_members_as_percent_of_their_mean_size": 1.8}}}, {"quantity": "the reverse barrier, in eV", "methods_and_checks": ["Plane-wave PAW DFT, with waves that fade out about a cutoff of 510 eV and end at 561, the one k-point (¼, ¼, ¼) and 0.01 eV of Gaussian smearing. A learned potential proposed each route, and r²SCAN and HSE06 each relaxed its ends and its elastic band, unless a member's note says otherwise. The other hybrids are single points on HSE06's path, and the other functionals on r²SCAN's. Each member has its own lowest route, so the partner atoms can differ, as well as what the series changes. A route has a start and an end. Each is this route's own local minimum, with the reactants or the products side by side, and their lowest form can lie well under it. A site alone was relaxed once from the clean stack's structure, with no search for lower forms. Against 10 measured activation energies of H₂'s reaction with dangling bonds and of the H's loss, with zero-point terms, HSE06 was 0.35 eV off on average (16% of their size). That missed our marks, but beat predicting no change between like cases. The others' mean misses were: HISS 0.36 eV (17%), r²SCAN 0.39 eV (18%). At the Si and Ge of a channel, its barriers counted from H₂ in the gas were on average 0.33 eV too low (21%), and its energies to free an H atom 0.48 eV too high (18%). Some of the measured barriers count from H₂ dissolved in the oxide, which could move that first error by 0.1 eV (6%) either way. Those are all in Si, SiGe, SiC or SiO₂, and no other material's, passivant's or step's energy was checked."], "members": [{"member": "a dangling bond on C, backed by three Si, at H185, 0.8 Å into the 4H-SiC from interface 2, the C face, (000-1), of 4H-SiC under SiO₂", "HSE06": 3.97, "HISS": 4.21, "r²SCAN": 3.81, "r²SCAN+rVV10": 3.8, "RPBE": 3.71}, {"member": "a dangling bond on C, backed by three Si, at H187, 0.8 Å into the 4H-SiC from interface 2, the C face, (000-1), of 4H-SiC under SiO₂", "note": "In r²SCAN the program warned that an end may lie above its minimum, which would make the barrier from it too low. In r²SCAN another route's start, with the reactants placed otherwise, lies 0.07 eV under this one's, so the barrier from there is that much higher. In r²SCAN another route's end, with the products placed otherwise, lies 1.10 eV under this one's, so the barrier from there is that much higher.", "HSE06": 1.62, "HISS": 1.78, "r²SCAN": 1.38, "r²SCAN+rVV10": 1.38, "RPBE": 1.43}, {"member": "a dangling bond on Si, backed by three C, at H183, 0.8 Å into the 4H-SiC from interface 1, the Si face, (0001), of 4H-SiC under SiO₂", "HSE06": 1.28, "HISS": 1.4, "r²SCAN": 1.22, "r²SCAN+rVV10": 1.21, "RPBE": 1.11}, {"member": "a dangling bond on Si, backed by three O, at H189, 4.6 Å into the amorphous SiO₂ from interface 1, the Si face, (0001), of 4H-SiC under SiO₂", "note": "In HSE06 the program warned that an end may lie above its minimum, which would make the barrier from it too low. In r²SCAN another route's end, with the products placed otherwise, lies 0.08 eV under this one's, so the barrier from there is that much higher.", "HSE06": 2.28, "HISS": 2.45, "r²SCAN": 2.29, "r²SCAN+rVV10": 2.3, "RPBE": 2.12}], "agreement": {"margin": 0.05, "all methods": {"on_each_member's_sign": {"agree": 4, "disagree": 0}, "on_each_pair's_order": {"agree": 6, "disagree": 0}}, "HISS against HSE06": {"on_each_member's_sign": {"agree": 4, "disagree": 0}, "on_each_pair's_order": {"agree": 6, "disagree": 0}, "mean_difference": 0.172, "mean_absolute_difference_as_percent_of_the_mean_size": 7.5, "mean_absolute_difference_in_changes_between_members_as_percent_of_their_mean_size": 4.2}, "r²SCAN against HSE06": {"on_each_member's_sign": {"agree": 4, "disagree": 0}, "on_each_pair's_order": {"agree": 6, "disagree": 0}, "mean_difference": -0.113, "mean_absolute_difference_as_percent_of_the_mean_size": 5.1, "mean_absolute_difference_in_changes_between_members_as_percent_of_their_mean_size": 9.7}, "r²SCAN+rVV10 against HSE06": {"on_each_member's_sign": {"agree": 4, "disagree": 0}, "on_each_pair's_order": {"agree": 6, "disagree": 0}, "mean_difference": -0.115, "mean_absolute_difference_as_percent_of_the_mean_size": 5.5, "mean_absolute_difference_in_changes_between_members_as_percent_of_their_mean_size": 10.1}, "RPBE against HSE06": {"on_each_member's_sign": {"agree": 4, "disagree": 0}, "on_each_pair's_order": {"agree": 6, "disagree": 0}, "mean_difference": -0.195, "mean_absolute_difference_as_percent_of_the_mean_size": 8.5, "mean_absolute_difference_in_changes_between_members_as_percent_of_their_mean_size": 3.7}}}, {"quantity": "the reaction energy, in eV", "methods_and_checks": ["Plane-wave PAW DFT, with waves that fade out about a cutoff of 510 eV and end at 561, the one k-point (¼, ¼, ¼) and 0.01 eV of Gaussian smearing. A learned potential proposed each route, and r²SCAN and HSE06 each relaxed its ends and its elastic band, unless a member's note says otherwise. The other hybrids are single points on HSE06's path, and the other functionals on r²SCAN's. Each member has its own lowest route, so the partner atoms can differ, as well as what the series changes. A route has a start and an end. Each is this route's own local minimum, with the reactants or the products side by side, and their lowest form can lie well under it. A site alone was relaxed once from the clean stack's structure, with no search for lower forms. Against 10 measured activation energies of H₂'s reaction with dangling bonds and of the H's loss, with zero-point terms, HSE06 was 0.35 eV off on average (16% of their size). That missed our marks, but beat predicting no change between like cases. The others' mean misses were: HISS 0.36 eV (17%), r²SCAN 0.39 eV (18%). At the Si and Ge of a channel, its barriers counted from H₂ in the gas were on average 0.33 eV too low (21%), and its energies to free an H atom 0.48 eV too high (18%). Some of the measured barriers count from H₂ dissolved in the oxide, which could move that first error by 0.1 eV (6%) either way. Those are all in Si, SiGe, SiC or SiO₂, and no other material's, passivant's or step's energy was checked."], "members": [{"member": "a dangling bond on C, backed by three Si, at H185, 0.8 Å into the 4H-SiC from interface 2, the C face, (000-1), of 4H-SiC under SiO₂", "HSE06": 2.5, "HISS": 2.56, "r²SCAN": 2.41, "r²SCAN+rVV10": 2.34, "RPBE": 2.56}, {"member": "a dangling bond on C, backed by three Si, at H187, 0.8 Å into the 4H-SiC from interface 2, the C face, (000-1), of 4H-SiC under SiO₂", "note": "In r²SCAN the program warned that an end may lie above its minimum, which would make the barrier from it too low. In r²SCAN another route's start, with the reactants placed otherwise, lies 0.07 eV under this one's, so the barrier from there is that much higher. In r²SCAN another route's end, with the products placed otherwise, lies 1.10 eV under this one's, so the barrier from there is that much higher.", "HSE06": 4.4, "HISS": 4.62, "r²SCAN": 4.49, "r²SCAN+rVV10": 4.44, "RPBE": 4.29}, {"member": "a dangling bond on Si, backed by three C, at H183, 0.8 Å into the 4H-SiC from interface 1, the Si face, (0001), of 4H-SiC under SiO₂", "HSE06": 0.27, "HISS": 0.31, "r²SCAN": 0.2, "r²SCAN+rVV10": 0.19, "RPBE": 0.19}, {"member": "a dangling bond on Si, backed by three O, at H189, 4.6 Å into the amorphous SiO₂ from interface 1, the Si face, (0001), of 4H-SiC under SiO₂", "note": "In HSE06 the program warned that an end may lie above its minimum, which would make the barrier from it too low. In r²SCAN another route's end, with the products placed otherwise, lies 0.08 eV under this one's, so the barrier from there is that much higher.", "HSE06": -0.66, "HISS": -0.63, "r²SCAN": -0.76, "r²SCAN+rVV10": -0.77, "RPBE": -0.77}], "agreement": {"margin": 0.05, "all methods": {"on_each_member's_sign": {"agree": 4, "disagree": 0}, "on_each_pair's_order": {"agree": 6, "disagree": 0}}, "HISS against HSE06": {"on_each_member's_sign": {"agree": 4, "disagree": 0}, "on_each_pair's_order": {"agree": 6, "disagree": 0}, "mean_difference": 0.0875, "mean_absolute_difference_as_percent_of_the_mean_size": 4.5, "mean_absolute_difference_in_changes_between_members_as_percent_of_their_mean_size": 3.4}, "r²SCAN against HSE06": {"on_each_member's_sign": {"agree": 4, "disagree": 0}, "on_each_pair's_order": {"agree": 6, "disagree": 0}, "mean_difference": -0.0425, "mean_absolute_difference_as_percent_of_the_mean_size": 4.5, "mean_absolute_difference_in_changes_between_members_as_percent_of_their_mean_size": 3.4}, "r²SCAN+rVV10 against HSE06": {"on_each_member's_sign": {"agree": 4, "disagree": 0}, "on_each_pair's_order": {"agree": 6, "disagree": 0}, "mean_difference": -0.0775, "mean_absolute_difference_as_percent_of_the_mean_size": 5.0, "mean_absolute_difference_in_changes_between_members_as_percent_of_their_mean_size": 3.6}, "RPBE against HSE06": {"on_each_member's_sign": {"agree": 4, "disagree": 0}, "on_each_pair's_order": {"agree": 6, "disagree": 0}, "mean_difference": -0.06, "mean_absolute_difference_as_percent_of_the_mean_size": 4.6, "mean_absolute_difference_in_changes_between_members_as_percent_of_their_mean_size": 3.1}}}, {"quantity": "the top's height over the separated reactants, with the site neutral, any molecule in the gas and any carrier at the band edge of 4H-SiC, in eV", "methods_and_checks": ["Plane-wave PAW DFT, with waves that fade out about a cutoff of 510 eV and end at 561, the one k-point (¼, ¼, ¼) and 0.01 eV of Gaussian smearing. A learned potential proposed each route, and r²SCAN and HSE06 each relaxed its ends and its elastic band, unless a member's note says otherwise. The other hybrids are single points on HSE06's path, and the other functionals on r²SCAN's. Each member has its own lowest route, so the partner atoms can differ, as well as what the series changes. A route has a start and an end. Each is this route's own local minimum, with the reactants or the products side by side, and their lowest form can lie well under it. A site alone was relaxed once from the clean stack's structure, with no search for lower forms. Against 10 measured activation energies of H₂'s reaction with dangling bonds and of the H's loss, with zero-point terms, HSE06 was 0.35 eV off on average (16% of their size). That missed our marks, but beat predicting no change between like cases. The others' mean misses were: HISS 0.36 eV (17%), r²SCAN 0.39 eV (18%). At the Si and Ge of a channel, its barriers counted from H₂ in the gas were on average 0.33 eV too low (21%), and its energies to free an H atom 0.48 eV too high (18%). Some of the measured barriers count from H₂ dissolved in the oxide, which could move that first error by 0.1 eV (6%) either way. Those are all in Si, SiGe, SiC or SiO₂, and no other material's, passivant's or step's energy was checked."], "members": [{"member": "a dangling bond on C, backed by three Si, at H185, 0.8 Å into the 4H-SiC from interface 2, the C face, (000-1), of 4H-SiC under SiO₂", "HSE06": 6.85, "HISS": 7.04, "r²SCAN": 6.43, "r²SCAN+rVV10": 6.06, "RPBE": 7.21}, {"member": "a dangling bond on C, backed by three Si, at H187, 0.8 Å into the 4H-SiC from interface 2, the C face, (000-1), of 4H-SiC under SiO₂", "note": "In r²SCAN the program warned that an end may lie above its minimum, which would make the barrier from it too low. In r²SCAN another route's start, with the reactants placed otherwise, lies 0.07 eV under this one's, so the barrier from there is that much higher. In r²SCAN another route's end, with the products placed otherwise, lies 1.10 eV under this one's, so the barrier from there is that much higher.", "HSE06": 6.74, "HISS": 6.97, "r²SCAN": 6.33, "r²SCAN+rVV10": 5.97, "RPBE": 7.15}, {"member": "a dangling bond on Si, backed by three C, at H183, 0.8 Å into the 4H-SiC from interface 1, the Si face, (0001), of 4H-SiC under SiO₂", "HSE06": 2.21, "HISS": 2.26, "r²SCAN": 1.86, "r²SCAN+rVV10": 1.51, "RPBE": 2.61}, {"member": "a dangling bond on Si, backed by three O, at H189, 4.6 Å into the amorphous SiO₂ from interface 1, the Si face, (0001), of 4H-SiC under SiO₂", "note": "In HSE06 the program warned that an end may lie above its minimum, which would make the barrier from it too low. In r²SCAN another route's end, with the products placed otherwise, lies 0.08 eV under this one's, so the barrier from there is that much higher.", "HSE06": 2.05, "HISS": 2.13, "r²SCAN": 1.76, "r²SCAN+rVV10": 1.48, "RPBE": 2.31}], "agreement": {"margin": 0.05, "all methods": {"on_each_member's_sign": {"agree": 4, "disagree": 0}, "on_each_pair's_order": {"agree": 5, "disagree": 0, "too_close_to_tell": 1}}, "HISS against HSE06": {"on_each_member's_sign": {"agree": 4, "disagree": 0}, "on_each_pair's_order": {"agree": 6, "disagree": 0}, "mean_difference": 0.137, "mean_absolute_difference_as_percent_of_the_mean_size": 3.1, "mean_absolute_difference_in_changes_between_members_as_percent_of_their_mean_size": 3.4}, "r²SCAN against HSE06": {"on_each_member's_sign": {"agree": 4, "disagree": 0}, "on_each_pair's_order": {"agree": 6, "disagree": 0}, "mean_difference": -0.367, "mean_absolute_difference_as_percent_of_the_mean_size": 8.2, "mean_absolute_difference_in_changes_between_members_as_percent_of_their_mean_size": 2.4}, "r²SCAN+rVV10 against HSE06": {"on_each_member's_sign": {"agree": 4, "disagree": 0}, "on_each_pair's_order": {"agree": 5, "disagree": 0, "too_close_to_tell": 1}, "mean_difference": -0.708, "mean_absolute_difference_as_percent_of_the_mean_size": 15.9, "mean_absolute_difference_in_changes_between_members_as_percent_of_their_mean_size": 3.9}, "RPBE against HSE06": {"on_each_member's_sign": {"agree": 4, "disagree": 0}, "on_each_pair's_order": {"agree": 6, "disagree": 0}, "mean_difference": 0.358, "mean_absolute_difference_as_percent_of_the_mean_size": 8.0, "mean_absolute_difference_in_changes_between_members_as_percent_of_their_mean_size": 2.6}}}, {"quantity": "the reaction energy between the separated reactants and products, in eV", "methods_and_checks": ["Plane-wave PAW DFT, with waves that fade out about a cutoff of 510 eV and end at 561, the one k-point (¼, ¼, ¼) and 0.01 eV of Gaussian smearing. A learned potential proposed each route, and r²SCAN and HSE06 each relaxed its ends and its elastic band, unless a member's note says otherwise. The other hybrids are single points on HSE06's path, and the other functionals on r²SCAN's. Each member has its own lowest route, so the partner atoms can differ, as well as what the series changes. A route has a start and an end. Each is this route's own local minimum, with the reactants or the products side by side, and their lowest form can lie well under it. A site alone was relaxed once from the clean stack's structure, with no search for lower forms. Against 10 measured activation energies of H₂'s reaction with dangling bonds and of the H's loss, with zero-point terms, HSE06 was 0.35 eV off on average (16% of their size). That missed our marks, but beat predicting no change between like cases. The others' mean misses were: HISS 0.36 eV (17%), r²SCAN 0.39 eV (18%). At the Si and Ge of a channel, its barriers counted from H₂ in the gas were on average 0.33 eV too low (21%), and its energies to free an H atom 0.48 eV too high (18%). Some of the measured barriers count from H₂ dissolved in the oxide, which could move that first error by 0.1 eV (6%) either way. Those are all in Si, SiGe, SiC or SiO₂, and no other material's, passivant's or step's energy was checked."], "members": [{"member": "a dangling bond on C, backed by three Si, at H185, 0.8 Å into the 4H-SiC from interface 2, the C face, (000-1), of 4H-SiC under SiO₂", "HSE06": 2.76, "HISS": 2.75, "r²SCAN": 2.56, "r²SCAN+rVV10": 2.31, "RPBE": 3.14}, {"member": "a dangling bond on C, backed by three Si, at H187, 0.8 Å into the 4H-SiC from interface 2, the C face, (000-1), of 4H-SiC under SiO₂", "note": "In r²SCAN the program warned that an end may lie above its minimum, which would make the barrier from it too low. In r²SCAN another route's start, with the reactants placed otherwise, lies 0.07 eV under this one's, so the barrier from there is that much higher. In r²SCAN another route's end, with the products placed otherwise, lies 1.10 eV under this one's, so the barrier from there is that much higher.", "HSE06": 2.22, "HISS": 2.19, "r²SCAN": 2.01, "r²SCAN+rVV10": 1.75, "RPBE": 2.58}, {"member": "a dangling bond on Si, backed by three C, at H183, 0.8 Å into the 4H-SiC from interface 1, the Si face, (0001), of 4H-SiC under SiO₂", "HSE06": 0.78, "HISS": 0.74, "r²SCAN": 0.57, "r²SCAN+rVV10": 0.33, "RPBE": 1.15}, {"member": "a dangling bond on Si, backed by three O, at H189, 4.6 Å into the amorphous SiO₂ from interface 1, the Si face, (0001), of 4H-SiC under SiO₂", "note": "In HSE06 the program warned that an end may lie above its minimum, which would make the barrier from it too low. In r²SCAN another route's end, with the products placed otherwise, lies 0.08 eV under this one's, so the barrier from there is that much higher.", "HSE06": -0.38, "HISS": -0.42, "r²SCAN": -0.6, "r²SCAN+rVV10": -0.79, "RPBE": -0.15}], "agreement": {"margin": 0.05, "all methods": {"on_each_member's_sign": {"agree": 4, "disagree": 0}, "on_each_pair's_order": {"agree": 6, "disagree": 0}}, "HISS against HSE06": {"on_each_member's_sign": {"agree": 4, "disagree": 0}, "on_each_pair's_order": {"agree": 6, "disagree": 0}, "mean_difference": -0.03, "mean_absolute_difference_as_percent_of_the_mean_size": 2.0, "mean_absolute_difference_in_changes_between_members_as_percent_of_their_mean_size": 0.9}, "r²SCAN against HSE06": {"on_each_member's_sign": {"agree": 4, "disagree": 0}, "on_each_pair's_order": {"agree": 6, "disagree": 0}, "mean_difference": -0.21, "mean_absolute_difference_as_percent_of_the_mean_size": 13.7, "mean_absolute_difference_in_changes_between_members_as_percent_of_their_mean_size": 0.6}, "r²SCAN+rVV10 against HSE06": {"on_each_member's_sign": {"agree": 4, "disagree": 0}, "on_each_pair's_order": {"agree": 6, "disagree": 0}, "mean_difference": -0.445, "mean_absolute_difference_as_percent_of_the_mean_size": 29.0, "mean_absolute_difference_in_changes_between_members_as_percent_of_their_mean_size": 1.7}, "RPBE against HSE06": {"on_each_member's_sign": {"agree": 4, "disagree": 0}, "on_each_pair's_order": {"agree": 6, "disagree": 0}, "mean_difference": 0.335, "mean_absolute_difference_as_percent_of_the_mean_size": 21.8, "mean_absolute_difference_in_changes_between_members_as_percent_of_their_mean_size": 4.2}}}]}